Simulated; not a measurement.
{"formula": "CaCuSbSe3", "space_group": "P2_1/m", "property": "Bader charges", "method": {"name": "r²SCAN, with Bader's analysis of the density", "program": "our DFT code", "known_error": "In our tests on over 100 crystals, our DFT code's and VASP's mean charges of an element differed by 0.01 e in the median, and by about 0.3 e at most, in perchlorates, where our DFT code's match a calculation with all the electrons."}, "notes": ["Sites are numbered by element in the order of the structure's list, and are given only where an element's atoms differ by 0.05 e or more.", "A Bader charge is not an oxidation state: in a salt it's usually smaller, and in an alloy it also counts how the atoms share the space.", "Our own script averages the atoms' charges, and gives any maximum of the density on a bond between two like atoms of a non-metal or metalloid to those atoms.", "The values leave out spin–orbit coupling.", "The remaining notes are on the crystal's structure and ground state.", "r²SCAN puts Cu's and Ag's filled d levels too high, so such a compound's gap is typically 0.6 to 1.1 eV too narrow, and can close.", "With spin–orbit coupling a gap in r²SCAN is usually too narrow, so it needn't be nearer the real one than the gap without."], "values": {"mean_charges_e": {"Ca": 1.51, "Cu": 0.29, "Sb": 1.1, "Se": -0.96}, "charges_of_unlike_sites_e": {"Se1": -1.01, "Se2": -0.94, "Se3": -0.94}, "mean_basin_volumes_Å3": {"Ca": 14.4, "Cu": 13.7, "Sb": 21.4, "Se": 32.1}}, "structure": {"cell": {"a": 8.451, "b": 4.002, "c": 8.804, "beta": 101.53}, "sites": [["Ca", "2e", 0.1745, 0.25, 0.2443], ["Cu", "2e", 0.073, 0.25, 0.5743], ["Sb", "2e", 0.6667, 0.25, 0.1598], ["Se", "2e", 0.1022, 0.25, 0.8702], ["Se", "2e", 0.5811, 0.25, 0.8341], ["Se", "2e", 0.7755, 0.25, 0.495]], "relaxed_in": "r²SCAN", "starting_structure": "a calculated one from the Alexandria database"}, "ground_state": {"method": "r²SCAN", "program": "our DFT code", "energy_above_hull_meV_per_atom": 84, "magnetic_order": "none"}, "run_times": {"this_property": ["Our DFT code, r²SCAN single point with Bader charges (12 atoms, 150 k-points): 42 s on 4 vCPUs (AMD EPYC)."]}}